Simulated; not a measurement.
{"formula": "Ca3Ni2Si4O14", "space_group": "C2/c", "property": "effective masses", "method": {"name": "r²SCAN+U without spin–orbit coupling or phonons, as the bare bands' conductivity masses, averaged over each edge's carriers at 300 K", "program": "The DFT code and BoltzTraP2 26.3.1"}, "notes": ["A carrier's mass is the harmonic mean over directions.", "The distance to the next band is the least at one k-point, among the states within 0.1 eV of the edge.", "A density-of-states mass is that of one band with both spins which would hold as many carriers.", "The moments are held in their order, which a real crystal may have lost at 300 K. Another order, even of nearly the same energy, can halve or double a heavy mass.", "Values are capped at 50 mₑ. A heavier mass is only rough, and the interpolation's noise can make it far too light.", "These masses can depend strongly on the U, and with the same U two codes differed by a quarter in one of our tests. Real carriers in such a crystal may hop as small polarons, which are left out.", "Coordinates of k are in the reciprocal axes of the conventional cell.", "The remaining notes are on the crystal's structure and ground state.", "In our tests on oxides, the gap in r²SCAN with a U missed measured ones by 0.5 eV on average, and was about as often too wide as too narrow.", "r²SCAN+U can choose the wrong magnetic order, or give one to a crystal that really has none."], "caution": "Some of these results are doubtful; see the notes after them.", "structure": {"cell": {"a": 16.836, "b": 7.502, "c": 9.923, "beta": 123.09}, "sites": [["Ca", "4e", 0, 0.3373, 0.25], ["Ca", "8f", 0.1982, 0.027, 0.4589], ["Ni", "4a", 0, 0, 0], ["Ni", "4e", 0, 0.7907, 0.25], ["Si", "8f", 0.1259, 0.3263, 0.6513], ["Si", "8f", 0.1735, 0.2966, 0.1527], ["O", "8f", 0.0546, 0.3992, 0.6977], ["O", "8f", 0.0644, 0.0339, 0.7173], ["O", "8f", 0.0833, 0.1924, 0.4993], ["O", "8f", 0.0992, 0.1682, 0.0094], ["O", "8f", 0.1634, 0.5045, 0.0911], ["O", "8f", 0.1803, 0.2907, 0.3196], ["O", "8f", 0.2231, 0.2598, 0.8214]], "relaxed_in": "r²SCAN+U (U = 2.4 eV on Ni)", "starting_structure": "a calculated one from the Materials Project"}, "values": {"electron_mass_mₑ": 14, "electron_masses_by_direction_mₑ": {"along c": 6.1, "along b": 27, "normal to the bc plane": "over 50"}, "electron_density_of_states_mass_mₑ": 7.9, "effective_density_of_conduction_states_at_300_K_per_cm3": 5.6e+20, "conduction_bottom_at": "Γ", "distance_to_the_next_conduction_band_of_its_spin_eV": 0.0, "distance_to_the_conduction_bottom_of_the_other_spin_eV": 1.58, "hole_mass_mₑ": 12, "hole_masses_by_direction_mₑ": {"along c": 5.0, "along b": 17, "normal to the bc plane": "over 50"}, "hole_density_of_states_mass_mₑ": 9.4, "effective_density_of_valence_states_at_300_K_per_cm3": 7.2e+20, "valence_top_at": "zone-boundary point k = (0.5, 0.5, 0)", "distance_to_the_next_valence_band_of_its_spin_eV": 0.0, "distance_to_the_valence_top_of_the_other_spin_eV": 0.01}, "ground_state": {"method": "r²SCAN+U", "program": "dft", "energy_above_hull_meV_per_atom": 34, "magnetic_order": "ferromagnetic", "kind_of_order_is_decided_in_this_method": false}, "notes_on_the_results": {"notes": ["Electrons, whose edge lies at Γ: 6.09 mₑ along c, 27.4 along b and 130 normal to the bc plane, with a harmonic mean of 14.4. Their density-of-states mass, that of one band with both spins which would hold as many carriers as all their valleys do, is 7.91 mₑ. At the edge's own wavevector, the next band of its spin lies 0.21 eV higher. Among the states within 0.1 eV of the edge, that vertical distance falls to zero. The other spin's edge lies about 1.58 eV higher.", "Holes, whose edge lies at the zone-boundary point k = (0.5, 0.5, 0): 4.99 mₑ along c, 17.1 along b and 570 normal to the bc plane, with a harmonic mean of 11.5. Their density-of-states mass, that of one band with both spins which would hold as many carriers as all their valleys do, is 9.38 mₑ. At the edge's own wavevector, the next band of its spin lies 0.18 eV lower. Among the states within 0.1 eV of the edge, that vertical distance falls to zero. The other spin's edge lies about 0.01 eV lower.", "HSE06 puts the conduction bottom at zone-boundary point k = (1, 0, 0), so the electrons' masses may differ from these.", "HSE06 puts the valence top near k = (0, 0.5, 0), so the holes' masses may differ from these.", "The gap of these bands, 1.20 eV, is well under HSE06's, 2.67, but HSE06 can overstate the gaps of such compounds, so either may be the nearer.", "The remaining notes are on the crystal's structure and ground state.", "The magnetic order is undecided, since the lowest states are too close to rank with confidence."], "on_the_method": {"known_error": "We have no test on magnets or on bands as narrow as its electrons' and holes', whose masses depend strongly on the functional and the U, and whose real carriers often hop as small polarons."}}, "run_times": {"this_property": ["r²SCAN+U single point with band energies, 8 runs (46 atoms, 128 k-points, spin-polarised): from 58 s (bands at 1 k-point) to 4.2 min (bands at 260 k-points) on 16 vCPUs (AMD EPYC), summing to 23 min.", "BoltzTraP2, band interpolation and Boltzmann transport (46 atoms, 10 bands, 485 irreducible k-points): 8 s on 4 vCPUs (AMD EPYC).", "Together these used 6.2 vCPU-hours."]}}